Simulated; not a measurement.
{"step": "AlH(CH3)2* → Al(CH3)2* + H*", "covered_by": "CH3*, 14 in the cell, or 10.2 a nm²", "face": "γ-TiAl(110)", "about": "Part of a network of reactions for the thermal atomic layer deposition of TiAl on itself. The slab was cut from the crystal at rev-vdW-DF2's lattice (a = 2.808, c = 4.064 Å), and is 8.4 Å thick, with its lowest 57% of atoms held and Al outermost. Its indices are those of the usual four-atom cell, whose a is √2 times that one. In rev-vdW-DF2 it had the lowest surface energy, by only 1 to 3%, of 8 endings of 5 low-index faces that aren't polar, each in its smallest cell, at chemical potentials midway between those of the film's equilibria with its two neighbouring solids. In rev-vdW-DF2's tests of this slab with Cl, CO and an adatom, a finer k-mesh than the energies' moved an energy of adsorption by up to 0.02 eV (1.3%), a wider cell (where the site was the same) by 0.02 eV (1.4%), and more held layers by 0.09 eV (6.0%), where the percentages are of those energies' mean size. The film is taken to be this form of the crystal, though it may grow in another, or be amorphous. The clean slab has no moment in rev-vdW-DF2, but r²SCAN+rVV10 has a magnetic state that is 5 meV an atom lower, which isn't used.", "method": "Plane-wave PAW DFT in our DFT code. rev-vdW-DF2 made the structures and vibrations, from starts that learned potentials proposed, and r²SCAN+rVV10, optB88-vdW and RPBE are single points on those structures. optB88-vdW is close kin to rev-vdW-DF2, so their agreement shows little. RPBE has no dispersion, so it binds large fragments too weakly, to the slab and to each other. A star marks what is adsorbed. Energies are electronic, with no zero-point energy unless they say so. PET-MAD ran with D3 dispersion. The slab is Al48Ti36, with its lowest 48 atoms held, in a cell of 1.37 nm² by 27.5 Å, with a dipole correction. Its k-mesh is 2×2 shifted for structures and 3×3 for energies, which are extrapolated from a Gaussian smearing of 0.2 eV. Each energy had a search for lower electronic states. rev-vdW-DF2's also tested for a magnet, and the other methods have spin only where it found one. In a bond or a structure the slab's atoms are marked (s) and the layer's (l), and z is from the slab's highest atom under the layer alone. Atoms count as bonded within 1.22 times the sum of their covalent radii plus 0.1 Å, and hollows of different stacking aren't told apart. Wavenumbers are with the slab held still, so by the reduced mass the stretch of a bond to one of its atoms is too low, by up to about half where that atom is much the lighter. The layer is held still too, so the stretch of a heavy atom's bond to one of its light atoms can be several times too low. The layer's copies are spectators, and whatever the equation names is added to them. Every structure has that same count, which stay whole on the slab but are arranged anew, and its energy is taken against the layer alone, as its own search arranged it, which needn't be the lowest way. What is added can squeeze the spectators into the rest of a small cell, which can cost more than on a wide face at this coverage. Only a metal atom that is added, bare or in a complex, may bond to spectators, and not if one of its ligands is their like. Any other bond to one counts as another species, and so as another step. Whether such a layer would form, or last at a process's temperature, isn't tested here. Each reactant and product is at its lowest found, in a cell of its own with the whole layer. But AlH(CH3)2* was sought by landing the free molecule, so a lower form may lie behind a barrier. A path may pass through such a form, and the values still count from the given one.", "the_layer_alone_in_rev-vdW-DF2": {"copies_by_their_bonds": {"C to 1 Al": 10, "C to 1 Al and 2 Ti; H to 1 Ti (×2)": 4}, "it_rebuilds_the_face": "It moves atoms of the slab by up to about 1.7 Å."}, "search": "The learned potential PET-MAD began 18 scans and 40 guesses with the bonds half made, tried tops in 96 further arrangements of the spectators, and refined the lowest.", "known_errors": ["Against 15 barriers of small molecules on Ru, Rh, Ir and NiAl, derived from measurements (three are those of functionals that match molecular beams, one of them RPBE), the mean absolute error was 0.41 eV (46% of the mean size) in rev-vdW-DF2, 0.50 (55%) in r²SCAN+rVV10, 0.35 (39%) in optB88-vdW and 0.16 (18%) in RPBE. On average rev-vdW-DF2 put the 7 from the gas 0.56 eV (77%) too low, the 5 splittings on the surface 0.29 eV (31%) too low and the 3 recombinations 0.28 eV (22%) too high. In rev-vdW-DF2, 29 differences between them of over 0.2 eV (0.87 on average) were 58% off, and 86% had the right sign. So rev-vdW-DF2 missed our pass mark (0.2 eV and 25%, with differences under 50% off and 85% right in sign). RPBE met it. Trends between faces are barely tested. No measured case had a halogen, a precursor or a large ligand, or was on Mo or a silicide.", "In all 26 whole reactions that were checked against tabulated enthalpies (of metal halides, carbonyls and RuO₄), all four methods put the way from the gaseous precursor to the film too far uphill, by a mean 1.6 to 1.9 eV a molecule (47% to 57% of the mean size). Their spread doesn't show this error, and how it's shared among the steps is unknown.", "That check is of clean faces. Among spectators only two values were checked, water's binding among O on Ru and CO's barrier to burning among O on Rh (with 0.44 of a layer, against the measured 0.5), and the mean absolute error was 0.18 eV (20% of the mean size) in rev-vdW-DF2, 0.33 (37%) in r²SCAN+rVV10, 0.18 (21%) in optB88-vdW and 0.27 (30%) in RPBE. These are too few for a pass.", "A lower arrangement may exist. A fragment that is no step's reactant has seldom had such a start.", "Of 161 random states and tops on covered faces, a search twice as long from another seed found one lower by over 0.1 eV for 29 (18%), by 1.12 eV at most, and only a higher one for 25. It found one for 1 of the 2 that had none.", "In 14 random cases with no spin in the narrower cells, VASP's r²SCAN+rVV10 gave the saddles' heights over their two ends within 0.008 eV of this program's on average (1.0% of their mean size), and 0.04 eV at worst."], "outcome": "Its barrier is unknown, which doesn't show that the step is slow. At the top that was found, a spectator had reacted or been pushed off, or an atom of the slab had left its site. That may mean that the layer leaves it no room or reacts with it, or only that the search failed.", "reaction_energy_eV": {"covered": {"r²SCAN+rVV10": -0.5, "optB88-vdW": 0.14, "RPBE": 1.02, "signs": "differ"}, "clean": {"rev-vdW-DF2": -0.22, "r²SCAN+rVV10": -0.19, "optB88-vdW": -0.24, "RPBE": -0.26}}, "notes": ["AlH(CH3)2* is bound differently on the clean face (Al to 2 Al and 2 Ti; C to 1 Al; H to 1 Al and 1 Ti), so the two faces' values are of unlike states."], "doubts": ["Some of these results are doubtful; see the notes after them."], "notes_on_the_results": {"doubts": ["AlH(CH3)2*, with the layer, moves an atom of the slab by about 1.62 Å, so it doesn't simply lie on the face as that was cut.", "In rev-vdW-DF2 1 of 5 starts of AlH(CH3)2* didn't stay as they were. The lowest of those became AlH(CH3)* + CH3*, 0.03 eV above the given state, which may be short-lived.", "On PET-MAD 21 of 112 starts of AlH(CH3)2* broke up, so it may split where it reaches the slab, as most of those starts put it in a ready hole in the layer. Its state is only the lowest that stayed whole.", "Al(CH3)2*, with the layer, moves an atom of the slab by about 1.85 Å, so it doesn't simply lie on the face as that was cut.", "In rev-vdW-DF2 1 of 5 starts of Al(CH3)2* didn't stay as they were. The lowest of those moved an atom of the surface by 2.5 Å, 0.07 eV above the given state.", "In rev-vdW-DF2 5 of 7 starts of Al(CH3)2* on the clean face didn't stay as they were. The lowest of those became Al(CH3)* + CH3*, 0.29 eV below the given state, which may be short-lived.", "H*, with the layer, moves an atom of the slab by about 1.85 Å, so it doesn't simply lie on the face as that was cut."]}, "run_times": ["a search for a fragment's layers with the learned potential PET-MAD (172 atoms): 9,040 s on 16 vCPUs (AMD EPYC).", "anneals by molecular dynamics, and relaxations with a learned potential, and not DFT (140 atoms): 114 s on one shared H100.", "relaxations with a learned potential, and not DFT (140 atoms): 2 s on one shared H100.", "rev-vdW-DF2 relaxation of a slab in our DFT code, 4 runs (140 atoms): 107 to 182 s each on 16 vCPUs (AMD EPYC).", "rev-vdW-DF2 single point on a slab in our DFT code, with a search for lower electronic states, 3 runs (140 to 150 atoms): 35 to 1,168 s each on 16 vCPUs (AMD EPYC, Intel Xeon).", "a search for a fragment's poses with the learned potential PET-MAD (94 atoms): 965 s on 16 vCPUs (AMD EPYC).", "a search for a step's saddles with the learned potential PET-MAD, 2 runs (94 to 150 atoms): 1,310 to 2,331 s each on 16 vCPUs (AMD EPYC).", "a search for a fragment's poses among spectators with the learned potential PET-MAD (150 atoms): 1,888 s on 16 vCPUs (Intel Xeon).", "rev-vdW-DF2 search for a saddle and its ends in our DFT code, with the learned potential PET-MAD choosing the steps (150 atoms): 2,354 s on 16 vCPUs (AMD EPYC).", "r²SCAN+rVV10 single point on a slab in our DFT code, with a search for lower electronic states, 2 runs (140 to 150 atoms): 132 to 259 s each on 16 vCPUs (AMD EPYC).", "optB88-vdW single point on a slab in our DFT code, with a search for lower electronic states, 2 runs (140 to 150 atoms): 79 to 92 s each on 16 vCPUs (AMD EPYC, Intel Xeon).", "RPBE single point on a slab in our DFT code, with a search for lower electronic states, 2 runs (140 to 150 atoms): 58 to 59 s each on 16 vCPUs (AMD EPYC).", "rev-vdW-DF2 force constants of an adsorbate by finite differences in our DFT code, 2 runs (150 atoms): 385 to 644 s each on 16 vCPUs (AMD EPYC)."]}